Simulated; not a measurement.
{"formula": "Rb2ZrTe3O12", "space_group": "R-3m", "property": "Bader charges", "method": {"name": "r²SCAN, with Bader's analysis of the density", "program": "our DFT code", "known_error": "In our tests on over 100 crystals, our DFT code's and VASP's mean charges of an element differed by 0.01 e in the median, and by about 0.3 e at most, in perchlorates, where our DFT code's match a calculation with all the electrons."}, "notes": ["A Bader charge is not an oxidation state: in a salt it's usually smaller, and in an alloy it also counts how the atoms share the space.", "Our own script averages the atoms' charges, and gives any maximum of the density on a bond between two like atoms of a non-metal or metalloid to those atoms.", "The values leave out spin–orbit coupling.", "The remaining notes are on the crystal's structure and ground state.", "The gap in r²SCAN is typically 20 to 30% too narrow, by our tests."], "structure": {"cell": {"a": 7.23, "c": 18.184}, "sites": [["Rb", "6c", 0, 0, 0.3748], ["Zr", "3a", 0, 0, 0], ["Te", "9d", 0.5, 0, 0.5], ["O", "18h", 0.1315, 0.8685, 0.1877], ["O", "18h", 0.1347, 0.8653, 0.9339]], "relaxed_in": "r²SCAN", "starting_structure": "a calculated one from the Alexandria database"}, "values": {"mean_charges_e": {"Rb": 0.92, "Zr": 2.74, "Te": 3.52, "O": -1.26}, "mean_basin_volumes_Å3": {"Rb": 28.8, "Zr": 9.9, "Te": 8.3, "O": 15.1}}, "ground_state": {"method": "r²SCAN", "program": "our DFT code", "energy_above_hull_meV_per_atom": 0, "magnetic_order": "none"}, "run_times": {"this_property": ["Our DFT code, r²SCAN single point with Bader charges (18 atoms, 5×5×5 k-mesh): 34 s on 4 vCPUs (Intel Xeon)."]}}